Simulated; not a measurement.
{"formula": "Mg2SnSiAs4", "space_group": "I-4", "property": "shifts of the vibrations at Γ with pressure", "method": {"name": "harmonic modes at Γ, from force constants by displacements in r²SCAN+rVV10, in cells with 2% less and more volume, with the shape and atoms relaxed", "program": "The DFT code, with our own scripts for the modes and their slopes", "known_error": "In our tests on 14 insulators without moments, half of 62 measured slopes, all under 10 cm⁻¹ per GPa, were met within 0.4, and nine in ten within 1.1."}, "notes": ["A Grüneisen parameter is −d ln ν/d ln V, and a slope is that times the frequency over the bulk modulus, both at zero pressure and 0 K.", "In our tests, two codes' Grüneisen parameters differed by up to 0.15 for lines above 170 cm⁻¹, and mostly by up to 0.4 for those from 90 to 150, and none under 90 was compared. For a line near 90 cm⁻¹ that pressure softens fast, they were −5.9 and −4.4.", "Polar modes are taken at their transverse frequencies.", "The values leave out spin–orbit coupling.", "The remaining notes are on the crystal's structure and ground state.", "The gap in r²SCAN+rVV10 is typically 20 to 30% too narrow, by our tests."], "values": {"highest_mode_slope_cm-1_per_GPa": 7.7, "highest_mode_gruneisen_parameter": 1.22, "least_gruneisen_parameter_of_modes_from_50_cm-1": -1.9, "modes": [{"frequency_cm-1": 73, "symmetry": "E", "allowed_in": "Raman and infrared", "gruneisen_parameter": -1.9, "slope_cm-1_per_GPa": -2.3, "kinetic_energy_and_motion": "As 66%, Mg 16%, Sn 16%"}, {"frequency_cm-1": 94, "symmetry": "B", "allowed_in": "Raman and infrared", "gruneisen_parameter": -0.5, "slope_cm-1_per_GPa": -0.7, "kinetic_energy_and_motion": "As 48%, Sn 35%, Mg 18%"}, {"frequency_cm-1": 112, "symmetry": "E", "allowed_in": "Raman and infrared", "gruneisen_parameter": -0.3, "slope_cm-1_per_GPa": -0.7, "kinetic_energy_and_motion": "As 64%, Sn 18%"}, {"frequency_cm-1": 127, "symmetry": "B", "allowed_in": "Raman and infrared", "gruneisen_parameter": -0.4, "slope_cm-1_per_GPa": -0.9, "kinetic_energy_and_motion": "As 60%, Mg 28%"}, {"frequency_cm-1": 169, "symmetry": "A", "allowed_in": "Raman", "gruneisen_parameter": 1.0, "slope_cm-1_per_GPa": 2.9, "kinetic_energy_and_motion": "As 100%"}, {"frequency_cm-1": 184, "symmetry": "A", "allowed_in": "Raman", "gruneisen_parameter": 1.17, "slope_cm-1_per_GPa": 3.6, "kinetic_energy_and_motion": "As 100%"}, {"frequency_cm-1": 213, "symmetry": "A", "allowed_in": "Raman", "gruneisen_parameter": 1.24, "slope_cm-1_per_GPa": 4.3, "kinetic_energy_and_motion": "As 100%"}, {"frequency_cm-1": 219, "symmetry": "E", "allowed_in": "Raman and infrared", "gruneisen_parameter": 1.2, "slope_cm-1_per_GPa": 4.3, "kinetic_energy_and_motion": "As 51%, Sn 41%"}, {"frequency_cm-1": 223, "symmetry": "B", "allowed_in": "Raman and infrared", "gruneisen_parameter": 1.16, "slope_cm-1_per_GPa": 4.3, "kinetic_energy_and_motion": "As 55%, Sn 41%"}, {"frequency_cm-1": 268, "symmetry": "B", "allowed_in": "Raman and infrared", "gruneisen_parameter": 1.41, "slope_cm-1_per_GPa": 6.3, "kinetic_energy_and_motion": "Mg 65%, As 35%"}, {"frequency_cm-1": 276, "symmetry": "E", "allowed_in": "Raman and infrared", "gruneisen_parameter": 1.79, "slope_cm-1_per_GPa": 8.2, "kinetic_energy_and_motion": "Mg 82%, As 16%"}, {"frequency_cm-1": 289, "symmetry": "E", "allowed_in": "Raman and infrared", "gruneisen_parameter": 1.67, "slope_cm-1_per_GPa": 8.0, "kinetic_energy_and_motion": "Mg 76%, As 23%"}, {"frequency_cm-1": 304, "symmetry": "B", "allowed_in": "Raman and infrared", "gruneisen_parameter": 1.54, "slope_cm-1_per_GPa": 7.7, "kinetic_energy_and_motion": "Mg 74%, As 26%"}, {"frequency_cm-1": 374, "symmetry": "B", "allowed_in": "Raman and infrared", "gruneisen_parameter": 1.06, "slope_cm-1_per_GPa": 6.5, "kinetic_energy_and_motion": "Si 82%, As 15%; stretches Si–As"}, {"frequency_cm-1": 384, "symmetry": "E", "allowed_in": "Raman and infrared", "gruneisen_parameter": 1.22, "slope_cm-1_per_GPa": 7.7, "kinetic_energy_and_motion": "Si 81%, As 19%; stretches Si–As"}], "bulk_modulus_GPa": 61, "percent_change_of_axes_for_1_percent_of_volume": {"a": 0.3, "c": 0.39}}, "structure": {"cell": {"a": 5.979, "c": 11.294}, "sites": [["Mg", "2a", 0, 0, 0], ["Mg", "2c", 0, 0.5, 0.25], ["Sn", "2b", 0, 0, 0.5], ["Si", "2d", 0, 0.5, 0.75], ["As", "8g", 0.2297, 0.268, 0.8665]], "relaxed_in": "r²SCAN+rVV10", "starting_structure": "a calculated one from the Open Quantum Materials Database"}, "ground_state": {"method": "r²SCAN+rVV10", "program": "dft", "energy_above_hull_meV_per_atom": 3, "magnetic_order": "none"}, "notes_on_the_results": {"notes": ["A separate calculation of its harmonic spectrum, by frozen waves, found no imaginary mode at its own wavevectors."]}, "run_times": {"this_property": ["r²SCAN+rVV10 relaxation in a fixed cell, 5 runs (8 atoms, 200 k-points): from 5 s (1 step) to 11 s (3 steps) on 16 vCPUs (AMD EPYC), summing to 41 s.", "r²SCAN+rVV10 finite-difference Γ-point phonons with their ground state, 3 runs (8 atoms, 75 k-points): 40 to 47 s each on 16 vCPUs (AMD EPYC), summing to 2.2 min.", "Together these used 46 vCPU-minutes."]}}